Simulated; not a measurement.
{"formula": "AgZnVO4", "space_group": "I-4", "property": "spin–orbit splittings at the band edges", "method": {"name": "r²SCAN with spin–orbit coupling", "program": "dft", "known_error": "In our tests on 11 semiconductors with no atom heavier than tellurium, r²SCAN's split-off energies were typically 5% under the measured ones (in Carrier and Wei, arXiv:cond-mat/0403409), while its gaps are usually too narrow, and its spin splittings have had only one test against measurement (Sakano et al., arXiv:1205.3005)."}, "notes": ["The bands, and so the gap, were made self-consistent with spin–orbit coupling, with no atom moved.", "Coordinates of k are in the reciprocal axes of the conventional cell.", "The remaining notes are on the crystal's structure and ground state.", "r²SCAN puts Cu's and Ag's filled d levels too high, so such a compound's gap is typically 0.8 to 1.5 eV too narrow, and can close."], "values": {"r²SCAN_gap_without_the_coupling_eV": 2.49, "r²SCAN_gap_with_the_coupling_eV": 2.42, "valence_top_at": "zone-boundary point k = (0.5, 0.5, 0.5)", "conduction_bottom_at": "zone-boundary point k = (0, 0, 1)", "valence_spin_splitting_meV": 77, "conduction_spin_splitting_meV": 0, "conduction_spin_splitting_coefficient_α_eV_Å": "under 0.05"}, "structure": {"cell": {"a": 5.113, "c": 8.162}, "sites": [["Ag", "2a", 0, 0, 0], ["Zn", "2b", 0, 0, 0.5], ["V", "2c", 0, 0.5, 0.25], ["O", "8g", 0.1582, 0.2746, 0.3704]], "relaxed_in": "r²SCAN", "starting_structure": "a calculated one from the Alexandria database"}, "ground_state": {"method": "r²SCAN", "program": "dft", "energy_above_hull_meV_per_atom": 19, "magnetic_order": "none"}, "notes_on_the_results": {"notes": ["Without the coupling, neither edge is a threefold level that lies clear of the other bands, so no split-off energy is given.", "Spins at the valence edge: the band's two branches lie 77 meV apart, with their spins along [0 0 1]. The edge is a valley away from the k-points at which time reversal makes them meet, so it has no linear coefficient. Of such points the band comes nearest to the edge at the zone-boundary point k = (0.5, 0.5, 0), 33 meV lower, near which its branches part by 2αk, with α of 0.15 eV Å along [0 0 1], 0.10 roughly along [1 3 0], and 0.06 at right angles to both.", "Spins at the conduction edge: the band's two branches lie within 1 meV of each other. Near the zone-boundary point k = (0, 0, 1) they have no splitting that is linear in k, or one with a coefficient under 0.05 eV Å. The fit gives about 0.010, which is too small to be resolved here."]}, "run_times": {"this_property": ["r²SCAN+SOC single point with band energies (7 atoms, 5×5×5 k-mesh, with a search for the band edges over many further k-points): 13 s on 16 vCPUs (AMD EPYC)."]}}